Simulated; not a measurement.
{"material": "amorphous SiO₂/largely crystalline HfO₂ with an oxide layer of 75% Na and 25% In", "family": "dipole layers between amorphous silica and largely crystalline hafnia", "design": {"dopant": "In", "codopant": "Na", "share": 75}, "added_cations_1e14_per_cm2": {"In": 1.81, "Na": 5.44}, "method": "Learned potentials made this structure. NEP89 quenched the two films, and PET-MAD relaxed them, and then, with every mass set to 25 u, melted the middle of the stack at 5000 K, held it at 3200 K for 4.5 ps, cooled it to 1400 K in 9 ps and then to 100 K, and relaxed it. r²SCAN at 500 eV (PAW, Γ point, dipole correction) then relaxed it for up to 12 steps, towards 0.12 eV/Å. Atoms tagged 0 stayed where the potentials put them, and those tagged 2 moved as one body. The undoped stacks' and crystalline oxides' values were calculated beforehand in the DFT code, with the same PAW files. A threshold shift is the vacuum step of a blank, which is the same stack with a layer of HfO₂, less this stack's.", "check_against_measurements": "This method missed its check: for six elements, differences between mean shifts were 0.32 V off, where 0.25 was allowed and predicting no change gives 0.44. That supports a large change's direction, and not its size. The other quantities are unchecked. No measured shift was compared for In. No measured shift was compared for Na.", "limits": "There is no silicon channel, gate metal or fixed charge, and the layer was put at the interface by hand. The potentials have no explicit long-range electrostatics. PET-MAD's energies favour large dipoles more than r²SCAN's do, so it probably exaggerates differences between layers. The slab's free faces can set its gap. The melt's height is fixed by an assumed volume for each oxide, which the added thickness mostly repeats.", "note": "This is one small glass. Its step scatters from glass to glass by 0.6 to 1.2 V, depending on the layer, so only the mean of many is a prediction. A state's shares are as the DFT code divides it among the atoms, and another division would give other shares.", "zero_of_the_shifts": "The blank only adds HfO₂ to HfO₂, which should shift nothing, yet its vacuum step lies 0.26 ± 0.05 V from that of the stack with no layer, for an unknown cause. So the zero of these shifts is unsure by about that much, and those from the blank were mostly more negative than the measured ones.", "threshold_shift_of_all_cells_V": {"mean": -1.382, "standard_error": 0.087, "cells": 126, "mean_from_the_stack_with_no_layer": -1.115}, "r2SCAN": {"vacuum_step_hafnia_less_silica_eV": -1.408, "slab_gap_eV": 3.253, "highest_filled_state_shares": {"Si": 0.05, "O": 0.94, "Hf": 0.0, "Na": 0.01, "In": 0.0}, "lowest_empty_state_shares": {"Si": 0.04, "O": 0.54, "Hf": 0.1, "Na": 0.03, "In": 0.29}, "threshold_shift_V": -0.071, "largest_force_left_eV_per_angstrom": 0.349, "dopants": {"In": {"effective_coordination_number": 4.23, "oxygen_bond_angstrom": 2.095, "share_of_its_oxygens_on_Si": 0.71, "share_of_its_oxygens_on_Hf": 0.29}, "Na": {"effective_coordination_number": 4.24, "oxygen_bond_angstrom": 2.36, "share_of_its_oxygens_on_Si": 0.8, "share_of_its_oxygens_on_Hf": 0.25}}, "Si_O_Si_bridges": 40, "oxygens_on_one_Si": 17, "O_O_bonds": 0}, "structure_from_the_learned_potentials": {"cell_angstrom": [10.5, 10.5, 28.0], "elements": "Si O Si O O O O O O Si O O Si O O O Si O O O Si O O O Si O O O O O Si O Si Si Si Si Si Si O O O O O Si Si O O O Si O O Si O Si Si O O Si O Si O O O O Si O O O O O Si O O Hf O O O O O O O O Hf Hf O Hf O O Hf O O O O O O O O O Hf Hf Hf Hf Hf Hf Hf O Hf O O O O O Hf Hf Hf Hf O O O Hf O O O Hf O O O Hf O O O O O Hf Hf O O O O Hf O Hf O O Na In O Na O O In O Na O Na Na O Na", "tags": "00101001100001000111111100000101000011100011011011010110011001000110111021122122111211212121211222121211122111121121221122221122221212211212122111111111111111", "positions_angstrom": [[4.132, 8.754, 5.702], [2.688, 8.373, 5.0], [9.353, 6.182, 15.102], [7.721, 10.191, 6.063], [0.308, 5.517, 15.506], [3.812, 10.216, 6.31], [1.936, 1.716, 5.82], [3.837, 3.217, 9.81], [2.974, 3.368, 17.04], [5.612, 3.394, 6.414], [0.353, 2.418, 7.91], [10.269, 0.332, 6.416], [8.254, 7.881, 8.238], [9.47, 2.754, 10.092], [8.756, 3.938, 7.673], [3.432, 5.638, 8.12], [9.342, 2.672, 8.504], [7.248, 10.086, 17.551], [2.205, 6.19, 12.07], [3.817, 0.735, 10.621], [3.6, 6.503, 12.915], [6.058, 4.7, 10.273], [6.023, 10.244, 11.921], [1.375, 6.05, 9.532], [0.407, 1.832, 6.372], [3.043, 1.366, 8.09], [9.001, 9.326, 8.22], [4.945, 4.82, 5.991], [0.233, 7.231, 5.322], [10.198, 6.891, 11.253], [9.237, 6.753, 5.76], [3.441, 7.801, 9.629], [8.638, 3.799, 6.046], [2.546, 6.866, 8.745], [3.883, 5.871, 6.565], [1.753, 7.31, 5.848], [0.959, 5.865, 11.066], [5.21, 1.075, 11.49], [3.508, 8.024, 13.336], [9.83, 2.774, 5.545], [2.514, 5.866, 5.67], [5.71, 3.415, 8.018], [1.543, 2.048, 10.304], [10.05, 9.071, 15.765], [7.04, 8.724, 5.844], [6.048, 2.035, 10.415], [1.055, 8.933, 15.304], [8.46, 1.379, 8.026], [5.447, 3.353, 9.619], [8.368, 8.611, 12.426], [4.424, 7.41, 6.59], [8.859, 7.095, 12.176], [5.634, 8.903, 5.04], [6.302, 5.222, 11.826], [0.291, 2.762, 11.091], [9.16, 6.843, 7.383], [8.917, 5.226, 5.332], [3.002, 1.829, 9.666], [7.785, 7.577, 9.694], [3.354, 1.25, 6.521], [6.888, 8.104, 7.366], [0.567, 4.325, 11.388], [7.098, 3.296, 5.749], [4.581, 2.198, 6.01], [8.854, 0.055, 7.176], [10.013, 9.591, 17.334], [4.786, 1.825, 12.869], [1.863, 7.658, 7.467], [7.626, 6.106, 11.882], [4.956, 6.106, 12.111], [6.505, 8.633, 17.041], [8.114, 7.74, 5.097], [9.129, 1.501, 22.945], [6.096, 2.586, 14.128], [0.501, 1.909, 15.707], [6.32, 1.498, 22.996], [9.13, 5.003, 22.943], [0.287, 6.917, 18.534], [1.39, 3.25, 21.184], [3.885, 8.499, 22.946], [5.054, 8.666, 17.945], [8.006, 2.99, 17.106], [3.929, 4.913, 16.029], [10.424, 10.248, 22.572], [2.663, 6.386, 17.107], [6.514, 1.635, 17.481], [3.88, 1.506, 22.941], [3.09, 4.998, 19.332], [7.757, 1.5, 21.473], [5.66, 1.417, 15.778], [3.921, 6.749, 20.987], [5.07, 1.223, 18.81], [9.136, 8.502, 22.946], [10.487, 1.908, 12.395], [9.238, 5.134, 17.577], [3.877, 5.003, 22.947], [6.319, 4.999, 22.997], [3.915, 3.257, 20.987], [0.834, 5.398, 17.406], [5.174, 6.75, 22.572], [7.03, 4.946, 17.006], [2.508, 5.001, 21.471], [1.379, 1.772, 17.395], [8.848, 6.747, 18.864], [9.191, 3.245, 18.76], [6.64, 3.25, 21.183], [10.427, 6.75, 22.568], [6.307, 8.792, 15.448], [8.198, 8.555, 19.456], [5.69, 4.141, 15.534], [10.273, 1.39, 18.593], [9.166, 3.249, 20.989], [3.973, 3.137, 18.906], [3.878, 6.789, 18.72], [7.757, 5.0, 21.472], [3.761, 10.238, 18.781], [9.169, 10.248, 20.988], [1.07, 5.001, 22.994], [9.299, 7.617, 15.889], [8.928, 10.33, 18.811], [1.07, 1.499, 23.0], [6.326, 8.502, 22.998], [6.643, 10.249, 21.18], [5.169, 3.25, 22.57], [5.124, 5.896, 17.37], [9.56, 6.55, 13.562], [6.645, 6.751, 21.186], [5.177, 10.248, 22.571], [1.393, 10.25, 21.184], [3.92, 10.247, 20.989], [2.822, 8.453, 19.313], [9.17, 6.752, 20.986], [5.724, 3.513, 18.103], [2.512, 8.501, 21.472], [2.506, 1.501, 21.473], [0.655, 3.625, 18.295], [2.629, 1.572, 19.329], [1.396, 6.752, 21.178], [7.817, 4.973, 19.386], [10.42, 3.249, 22.573], [2.608, 0.113, 17.235], [7.761, 8.5, 21.474], [1.076, 8.499, 22.995], [3.456, 5.527, 14.256], [3.266, 9.518, 14.971], [7.231, 9.731, 13.769], [7.271, 7.202, 17.5], [5.561, 7.075, 9.339], [7.678, 1.425, 13.807], [7.87, 1.562, 19.307], [9.739, 1.463, 14.191], [6.487, 4.014, 12.834], [3.505, 9.073, 11.334], [7.994, 5.364, 15.318], [1.287, 7.199, 13.988], [1.502, 8.549, 17.489], [9.143, 10.045, 14.83], [7.836, 9.698, 10.51]]}, "structure_after_r2SCAN": {"cell_angstrom": [10.5, 10.5, 28.0], "elements": "Si O Si O O O O O O Si O O Si O O O Si O O O Si O O O Si O O O O O Si O Si Si Si Si Si Si O O O O O Si Si O O O Si O O Si O Si Si O O Si O Si O O O O Si O O O O O Si O O Hf O O O O O O O O Hf Hf O Hf O O Hf O O O O O O O O O Hf Hf Hf Hf Hf Hf Hf O Hf O O O O O Hf Hf Hf Hf O O O Hf O O O Hf O O O Hf O O O O O Hf Hf O O O O Hf O Hf O O Na In O Na O O In O Na O Na Na O Na", "tags": "00101001100001000111111100000101000011100011011011010110011001000110111021122122111211212121211222121211122111121121221122221122221212211212122111111111111111", "positions_angstrom": [[4.132, 8.754, 5.702], [2.688, 8.373, 5.0], [9.035, 6.503, 14.574], [7.721, 10.191, 6.063], [-0.067, 5.806, 15.084], [3.812, 10.216, 6.31], [1.936, 1.716, 5.82], [3.715, 3.275, 9.76], [2.825, 3.597, 16.87], [5.612, 3.394, 6.414], [0.353, 2.418, 7.91], [10.269, 0.332, 6.416], [8.254, 7.881, 8.238], [9.405, 2.702, 10.089], [8.756, 3.938, 7.673], [3.432, 5.638, 8.12], [9.342, 2.672, 8.504], [7.049, 10.417, 17.341], [1.668, 6.48, 12.065], [3.784, 0.775, 10.553], [3.09, 6.711, 12.865], [5.774, 4.914, 10.166], [5.959, 10.385, 11.793], [1.371, 6.032, 9.488], [0.407, 1.832, 6.372], [3.043, 1.366, 8.09], [9.001, 9.326, 8.22], [4.945, 4.82, 5.991], [0.233, 7.231, 5.322], [9.826, 6.771, 10.775], [9.237, 6.753, 5.76], [3.442, 7.83, 9.588], [8.638, 3.799, 6.046], [2.546, 6.866, 8.745], [3.883, 5.871, 6.565], [1.753, 7.31, 5.848], [0.677, 5.894, 10.924], [5.115, 1.218, 11.436], [3.137, 8.255, 13.201], [9.83, 2.774, 5.545], [2.514, 5.866, 5.67], [5.71, 3.415, 8.018], [1.474, 2.026, 10.268], [9.812, 9.363, 15.487], [7.04, 8.724, 5.844], [5.971, 2.209, 10.411], [0.82, 9.249, 15.054], [8.46, 1.379, 8.026], [5.315, 3.477, 9.587], [8.356, 8.913, 12.012], [4.424, 7.41, 6.59], [8.431, 7.326, 11.539], [5.634, 8.903, 5.04], [5.808, 5.516, 11.723], [0.248, 2.758, 11.065], [9.16, 6.843, 7.383], [8.917, 5.226, 5.332], [2.937, 1.856, 9.638], [7.781, 7.675, 9.739], [3.354, 1.25, 6.521], [6.888, 8.104, 7.366], [0.474, 4.331, 11.296], [7.098, 3.296, 5.749], [4.581, 2.198, 6.01], [8.854, 0.055, 7.176], [9.708, 9.791, 17.076], [4.613, 1.927, 12.792], [1.863, 7.658, 7.467], [6.953, 6.628, 11.752], [4.366, 6.226, 11.952], [6.306, 8.982, 16.796], [8.114, 7.74, 5.097], [8.971, 1.813, 22.748], [5.88, 2.845, 13.994], [0.328, 2.318, 15.542], [6.162, 1.811, 22.798], [8.972, 5.315, 22.745], [0.019, 7.251, 18.185], [1.232, 3.562, 20.986], [3.727, 8.812, 22.749], [4.849, 9.013, 17.674], [7.819, 3.299, 16.872], [3.699, 5.178, 15.886], [10.266, 10.56, 22.374], [2.398, 6.613, 16.933], [6.319, 1.959, 17.314], [3.722, 1.818, 22.744], [2.979, 5.292, 19.159], [7.599, 1.813, 21.275], [5.434, 1.72, 15.643], [3.763, 7.061, 20.789], [4.889, 1.53, 18.644], [8.977, 8.814, 22.748], [10.471, 1.918, 12.373], [8.935, 5.496, 17.279], [3.719, 5.316, 22.749], [6.161, 5.311, 22.799], [3.756, 3.569, 20.789], [0.461, 5.755, 16.966], [5.016, 7.062, 22.374], [6.824, 5.289, 16.705], [2.35, 5.313, 21.273], [1.222, 2.115, 17.207], [8.625, 7.073, 18.65], [8.987, 3.571, 18.527], [6.482, 3.562, 20.985], [10.268, 7.062, 22.37], [6.134, 9.133, 15.198], [7.998, 8.88, 19.262], [5.455, 4.423, 15.352], [10.095, 1.698, 18.366], [9.008, 3.561, 20.791], [3.819, 3.43, 18.725], [3.642, 7.077, 18.485], [7.598, 5.313, 21.274], [3.572, 10.54, 18.56], [9.011, 10.561, 20.79], [0.912, 5.313, 22.796], [8.995, 7.969, 15.314], [8.745, 10.633, 18.587], [0.911, 1.811, 22.802], [6.168, 8.814, 22.8], [6.485, 10.561, 20.982], [5.011, 3.563, 22.372], [4.922, 6.243, 17.154], [9.132, 6.732, 13.01], [6.487, 7.064, 20.988], [5.019, 10.561, 22.373], [1.235, 10.563, 20.986], [3.761, 10.559, 20.791], [2.628, 8.766, 19.102], [9.011, 7.064, 20.788], [5.552, 3.847, 17.914], [2.354, 8.814, 21.274], [2.348, 1.813, 21.275], [0.411, 4.017, 17.977], [2.442, 1.884, 19.138], [1.238, 7.064, 20.98], [7.702, 5.267, 19.207], [10.262, 3.561, 22.375], [2.4, 0.418, 17.037], [7.603, 8.813, 21.276], [0.918, 8.811, 22.797], [3.071, 5.694, 14.158], [3.016, 9.852, 14.754], [7.187, 9.877, 13.512], [7.104, 7.569, 17.246], [5.483, 7.09, 9.126], [7.504, 1.823, 13.62], [7.704, 1.873, 19.099], [9.503, 1.872, 14.112], [6.1, 4.312, 12.698], [3.971, 9.03, 11.274], [7.7, 5.702, 14.994], [0.586, 8.304, 12.974], [1.291, 8.88, 17.238], [8.953, 10.41, 14.582], [7.854, 10.24, 10.275]]}, "run_times": ["melt and quench of 2 cells with the learned potential PET-MAD, 64 runs (158 atoms): 2,750 to 7,012 s each on 4 vCPUs (AMD EPYC, Intel Xeon).", "r²SCAN relaxation, 126 runs (158 atoms): 117 to 786 s each on 16 vCPUs (AMD EPYC, Intel Xeon).", "HSE06 single point, 4 runs (158 atoms): 365 to 646 s each on 16 vCPUs (AMD EPYC)."]}